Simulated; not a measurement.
{"formula": "YMgGa4", "space_group": "P-6m2", "property": "Bader charges", "method": {"name": "r²SCAN, with Bader's analysis of the density", "program": "our DFT code", "known_error": "In our tests on over 100 crystals, our DFT code's and VASP's mean charges of an element differed by 0.01 e in the median, and by about 0.3 e at most, in perchlorates, where our DFT code's match a calculation with all the electrons."}, "notes": ["A Bader charge is not an oxidation state: in a salt it's usually smaller, and in an alloy it also counts how the atoms share the space.", "Our own script averages the atoms' charges, and gives any maximum of the density on a bond between two like atoms of a non-metal or metalloid to those atoms.", "Electrons between the atoms, as in an electride, count as an atom's unless the density has a maximum there."], "structure": {"cell": {"a": 4.447, "c": 6.642}, "sites": [["Y", "1a", 0, 0, 0], ["Mg", "1b", 0, 0, 0.5], ["Ga", "2h", "1/3", "2/3", 0.246], ["Ga", "2i", "2/3", "1/3", 0.3001]], "relaxed_in": "r²SCAN", "starting_structure": "a calculated one from the Open Quantum Materials Database"}, "values": {"mean_charges_e": {"Y": 1.55, "Mg": 1.54, "Ga": -0.77}, "mean_basin_volumes_Å3": {"Y": 16.6, "Mg": 6.5, "Ga": 22.7}}, "ground_state": {"method": "r²SCAN", "program": "our DFT code", "energy_above_hull_meV_per_atom": 22, "magnetic_order": "none"}, "run_times": {"this_property": ["Our DFT code, r²SCAN single point with Bader charges (6 atoms, 968 k-points): 23 s on 4 vCPUs (AMD EPYC)."]}}